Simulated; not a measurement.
{"formula": "MgInAlS4", "space_group": "I-4", "property": "band gap under pressure", "method": {"name": "r²SCAN, from cells of slightly less and more volume with the shape and atoms relaxed, at 0 K", "program": "dft", "known_error": "In our tests of r²SCAN on nine mostly stiff crystals without moments, the gap's dE/d ln V was on average 1.0 eV from the measured one and its dE/dP 7 meV per GPa, though a soft crystal's error per GPa can be many times that."}, "notes": ["The remaining notes are on the crystal's structure and ground state.", "The gap in r²SCAN is typically 20 to 30% too narrow, by our tests."], "values": {"gap_slope_with_pressure_meV_per_GPa": 100, "gap_slope_with_log_volume_eV": -3.88, "least_direct_gap_slope_with_log_volume_eV": -3.83, "hydrostatic_bulk_modulus_GPa": 38.8}, "structure": {"cell": {"a": 5.716, "c": 10.312}, "sites": [["Mg", "2a", 0, 0, 0], ["In", "2b", 0, 0, 0.5], ["Al", "2c", 0, 0.5, 0.25], ["S", "8g", 0.2371, 0.2599, 0.1368]], "relaxed_in": "r²SCAN", "starting_structure": "a calculated one, made by putting other elements into a structure from the Materials Project or the Crystallography Open Database and relaxing it with the learned potential PET-OMat"}, "ground_state": {"method": "r²SCAN", "program": "dft", "energy_above_hull_meV_per_atom": 15, "band_gap_eV": 2.99, "magnetic_order": "none"}, "notes_on_the_results": {"notes": ["With 2% less and more volume (steps of 0.02 in ln V), and the shape and atoms relaxed, the pressure changes by +0.80 and −0.75 GPa, which is a bulk modulus of 38.8 GPa. Each 1% of volume changes a by 0.38% and c by 0.25%.", "The r²SCAN gap changes by +75 meV when squeezed and by −80 meV when stretched, so dE/d ln V is −3.88 eV and dE/dP is 100.1 meV per GPa.", "The least direct gap changes by +76 meV when squeezed and by −77 meV when stretched, so its dE/d ln V is −3.83 eV and its dE/dP is 98.7 meV per GPa."]}, "run_times": {"this_property": ["r²SCAN relaxation in a fixed cell, 5 runs (7 atoms, 245 k-points): from 7 s (1 step) to 14 s (4 steps) on 16 vCPUs (AMD EPYC), summing to 48 s.", "r²SCAN single point with band energies, 3 runs (7 atoms, 4×4×4 k-mesh, bands at 46 k-points): 9 to 11 s each on 4 vCPUs (AMD EPYC), summing to 30 s.", "Together these used 15 vCPU-minutes."]}}